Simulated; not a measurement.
{"property": "capture of carriers at a defect's level", "host": "quartz-type GeO₂", "formula": "GeO2", "space_group": "P3_121", "defect": "S on a site of O", "symbol": "S_O", "level": "(+1/0)", "series": ["Capture at the levels of S_O in quartz-type GeO₂", "Capture at the (+1/0) level of S_O in quartz-type GeO₂, alone and with a neighbouring defect", "Capture at the (+1/0) level of defects on a site of O in quartz-type GeO₂", "Capture at the (+1/0) level of S on an anion's site, in several hosts"], "method": "Every value is calculated by DFT, and not measured, in our plane-wave PAW DFT code. Each is under its method's name: the screened hybrid HSE06; DD-r²SCAN, which is r²SCAN with a share of 1/ε∞ = 0.339 of unscreened exact exchange; the middle-range hybrid HISS; or plain r²SCAN, whose gap is too narrow. The cell has 126 sites, on r²SCAN's lattice, with one mean-value k-point and smooth cutoffs centred on 510 eV (HSE06 and HISS) and 540 eV (DD-r²SCAN and r²SCAN). Each charge's start came from a search of many sites, shapes and spins in r²SCAN and HSE06, on an earlier build. HSE06 relaxed those starts. To find two states that a downhill path joins, one charge's structure is then given the other charge and relaxed. Each method relaxed both states at those spins, and followed each along the line through the minima, with closed shells kept unpolarised. Lower electronic states were searched for at both minima's structures, and not at the other points. The points take a looser SCF tolerance than the default, which moved a test's energy by under 0.2 meV. Where the carrier leaves its orbital on the defect, the difference of the two curves is extended as a straight line. Levels have Kumagai and Oba's correction (Phys. Rev. B 89, 195205), and count from that method's own band edges. The ions beyond the cell are added, as a second vibration that a point charge displaces, to the relaxation energies, Huang–Rhys factors, light, barriers and cross-sections. Cross-sections follow Alkauskas, Yan and Van de Walle (Phys. Rev. B 90, 075202), on each method's anharmonic curves. All take HSE06's electron–phonon coupling with the bands within 26 meV of the edge, uncorrected for the cell's charge, and a point charge's Sommerfeld factor at HSE06's harmonic mean mass. That analysis is by our own code. There is no spin–orbit coupling, dispersion term, vibrational entropy or narrowing of the gap by vibrations.", "lab_check": {"result": "This kind missed most of the marks that were set before it was compared with measurements. Only its levels passed. The figures are HSE06's, mostly for Si, Ge and GaN, and no gate oxide or silicon nitride was checked.", "levels": "Passed in HSE06 and DD-r²SCAN, and missed in the other two. 55 of 57 were found, and missed by 0.13 eV on average (10% of the gap), and by up to 0.67. DD-r²SCAN's missed by 0.13, HISS's by 0.18 and r²SCAN's by 0.28. Differences within a host missed by 0.14 eV, which is 90% of their mean size, though those over 0.2 eV had the right sign in 93% of pairs. The only three in oxides (Ga₂O₃ and ZnO) were all about 0.4 eV too shallow (34 to 71% of their depth). HSE06's gaps of GaN and AlN are 8% too narrow, and the other hybrids' 5 to 16% too wide. Oxides' gaps may be further off.", "relaxation_energies": "Missed. 20 were too large by 0.17 eV on average (53% of the measured mean), as an offset and not a factor, and the other hybrids' were larger still. In GaN about 0.07 eV of that comes from how the measured ones are defined. Changes within a host were good to 28%, and those over 0.1 eV had the right sign in 96% of pairs. Ten phonon energies were 37% too low, largely as they leave out the ions beyond the cell.", "light": "Missed. All 16 energies were too low, by 0.45 eV on average (17%; DD-r²SCAN's missed by 12% and HISS's by 11%) and by up to 1.3 in ZnO, though changes over 0.2 eV within a host all had the right sign. Ten widths in GaN were within 11% on average, but their order was unreliable.", "cross_sections": "Missed badly. 30 of 44 got a value. The 16 that release under three times their relaxation energy were off by a median factor of 10, and by up to 10⁵. The other 14 were off by a median factor of about 6,000, and by up to 10¹⁰ or more, nearly all too low, as were all 7 at attractive centres.", "barriers": "Missed. The cross-sections' own had a value for only 11, which missed by 0.02 eV on average, or as much as their size. Of the 16 classical barriers on the curves, 8 were under 0.1 eV, and the rest were 0.12 to 2.3 eV. So a high barrier or a small cross-section here doesn't show that the real capture is slow."}, "known_error": "A random sample, of 69 levels of 25 defects, was repeated in HSE06 in a cell about twice as large, at one k-point. In gaps over 2 eV the levels moved by 0.3% of the gap on average, the relaxation energies by 1.5% of their mean and the barriers by 5% of theirs. In narrower gaps those were 1.3%, 7% and 27%, the last mostly in a few cases. Cross-sections typically moved under twofold, but at worst by over 10⁵ (in Ge). By the later, fuller set of those repeats, about one in nine distances between the minima, and one in seven Huang–Rhys factors, moved by 10% or more. Searching 26 crossings in all coordinates changed their barriers by about 20% of their mean, and lowered 5 by over 0.1 eV. In a small cell, VASP's HSE06 repeated 172 sums of the two relaxation energies to 0.3% of their mean in the wider gaps, and to 0.5% in the narrower. In one more it ended in another electronic state, and was 55% higher. A barrier that rests on an extended curve is rough. Searching 61 defects again, with three times the random moves, found a lower state at 7 of their 183 stable charges (4%).", "definitions": "Q is the mass-weighted distance along the straight line from the higher charge's minimum (x = 0) to the lower's (x = 1). A charge's relaxation energy is its energy at the other's structure above its own minimum. Its phonon energy is from the cell's curvature along Q about that minimum, and its Huang–Rhys factor counts the phonons in its relaxation. A barrier on the curves is the least classical energy at which the two states meet, with the carrier at its band's edge. Tunnelling or a crossing off the line can make a real activation energy far lower, and a repulsive centre's field adds to it. Marcus's is (released − λ)²/4λ, for the mean relaxation energy λ, where the two are within twofold. A capture is inverted if it releases more than the final charge's relaxation energy. Light's energies are vertical ones, between the level and that band's edge. They're given where they lie in the gap and both charges keep the carrier on the defect, and don't show that it glows. A width is at half height, for a Gaussian. It takes one vibration along the line for all those in the cell, and so is narrower than they would give wherever soft and stiff ones both take part. A cross-section is for direct capture by many phonons alone, into one final structure, and is the coefficient over √(3kT/m), with the density-of-states mass. It leaves out capture through excited or hydrogen-like states, other vibrations, Auger capture and light, so a real one can be far larger. The carrier is taken to be in its band, though many oxides trap holes by themselves. A host's atom between the sites, with an empty site beside it, has sometimes just swung aside by about 1 Å, with its bonds whole. A small v is a vacancy.", "notes_with_values_in_HSE06_unless_they_name_another_method": ["Some of these results are doubtful; see the notes after them."], "band_gap_eV": {"HSE06": 5.58, "DD-r²SCAN": 7.82, "HISS": 6.91, "r²SCAN": 4.22}, "level_above_valence_band_eV": {"HSE06": 1.57, "DD-r²SCAN": 2.74, "HISS": 2.21, "r²SCAN": 0.8}, "distance_between_the_minima_u½Å": {"HSE06": 2.49, "DD-r²SCAN": 2.55, "HISS": 2.56, "r²SCAN": 2.33}, "longest_move_of_an_atom_Å": {"HSE06": 0.14, "DD-r²SCAN": 0.15, "HISS": 0.15, "r²SCAN": 0.14}, "part_of_each_relaxation_energy_from_ions_beyond_the_cell_eV": 0.29, "states": [{"charge": 1, "net_spin_μB": 1, "structure_in_HSE06": "One S lies 0.54 Å from a 2-fold site of O, with 2 Ge at 2.26 to 2.28 Å and 1 O at 2.92 Å.", "relaxation_energy_eV": {"HSE06": 0.93, "DD-r²SCAN": 1.03, "HISS": 1.04, "r²SCAN": 0.78}, "phonon_energy_meV": {"HSE06": 29, "DD-r²SCAN": 30, "HISS": 30, "r²SCAN": 28}, "Huang_Rhys_factor": {"HSE06": 25.0, "DD-r²SCAN": 28.0, "HISS": 28.0, "r²SCAN": 21.0}}, {"charge": 0, "net_spin_μB": 0, "structure_in_HSE06": "One S lies 0.55 Å from a 2-fold site of O, with 2 Ge at 2.15 to 2.16 Å.", "relaxation_energy_eV": {"HSE06": 1.01, "DD-r²SCAN": 1.1, "HISS": 1.1, "r²SCAN": 0.91}, "phonon_energy_meV": {"HSE06": 32, "DD-r²SCAN": 34, "HISS": 34, "r²SCAN": 32}, "Huang_Rhys_factor": {"HSE06": 25.0, "DD-r²SCAN": 27.0, "HISS": 27.0, "r²SCAN": 23.0}}], "electron_capture": {"reaction": "S_O(+1) + e⁻ → S_O(0)", "centre": "attractive", "energy_released_eV": {"HSE06": 4.01, "DD-r²SCAN": 5.09, "HISS": 4.71, "r²SCAN": 3.41}, "barrier_on_the_curves_eV": {"DD-r²SCAN": "over 2.5", "HISS": "over 2.5"}, "Marcus's_barrier_eV": {"HSE06": 2.36, "DD-r²SCAN": "over 2.5", "HISS": "over 2.5", "r²SCAN": 1.95}, "emitted_light_eV": {"HSE06": 2.99, "DD-r²SCAN": 3.99, "HISS": 3.6, "r²SCAN": 2.5}, "its_width_at_0_K_eV": {"HSE06": 0.52, "DD-r²SCAN": 0.53, "HISS": 0.54, "r²SCAN": 0.5}, "absorbed_light_that_frees_the_carrier_eV": {"HSE06": 4.94, "DD-r²SCAN": 6.12, "HISS": 5.74, "r²SCAN": 4.19}, "doubts_on_the_cross_section": "In HSE06 the capture releases over three times its relaxation energy, where one vibration gives far too little, and other routes usually take over. The coupling along the line is very weak, as it is where symmetry forbids it, so other vibrations, or a band just past the edge, may carry the capture. An attractive centre often captures much faster through its hydrogen-like states.", "direct_multiphonon_cross_section_at_300_K_cm²": {"HSE06": "under 1e-24", "DD-r²SCAN": "under 1e-24", "HISS": "under 1e-24", "r²SCAN": "under 1e-24"}, "in_HSE06": {"coupling_eV_per_u½Å": 0.0007, "coupling_taken_at": "S_O(0)", "Sommerfeld_factor_at_300_K": 18.0}}, "hole_capture": {"reaction": "S_O(0) + h⁺ → S_O(+1)", "centre": "neutral", "energy_released_eV": {"HSE06": 1.57, "DD-r²SCAN": 2.74, "HISS": 2.21, "r²SCAN": 0.8}, "barrier_on_the_curves_eV": {"r²SCAN": 0.0}, "Marcus's_barrier_eV": {"HSE06": 0.09, "DD-r²SCAN": 0.65, "HISS": 0.3, "r²SCAN": 0.0}, "emitted_light_eV": {"HSE06": 0.64, "DD-r²SCAN": 1.7, "HISS": 1.17}, "its_width_at_0_K_eV": {"HSE06": 0.49, "DD-r²SCAN": 0.52, "HISS": 0.52}, "absorbed_light_that_frees_the_carrier_eV": {"HSE06": 2.59, "DD-r²SCAN": 3.84, "HISS": 3.31, "r²SCAN": 1.71}, "direct_multiphonon_cross_section_at_300_K_cm²": {"HSE06": 1.8e-17, "DD-r²SCAN": 4.3e-23, "HISS": 1e-19, "r²SCAN": 3.1e-16}, "its_range_among_the_hybrids_in_decades": 5.6, "in_HSE06": {"coupling_eV_per_u½Å": 0.0026, "coupling_taken_at": "S_O(+1)", "Sommerfeld_factor_at_300_K": 1.0, "coefficient_at_300_K_cm³_per_s": 6.5e-11, "cross_section_cm²": {"150 K": 1.5e-17, "450 K": 2.4e-17}, "its_activation_energy_near_300_K_eV": 0.02}}, "agreement_between_methods": {"the_level_lies": {"in the gap's lower half": "HSE06, DD-r²SCAN, HISS and r²SCAN"}, "the_lower_barrier_on_the_curves_is": {"the hole's": "HSE06, DD-r²SCAN, HISS and r²SCAN"}, "the_electron's_capture_is": {"inverted": "HSE06, DD-r²SCAN, HISS and r²SCAN"}, "the_hole's_capture_is": {"inverted": "HSE06, DD-r²SCAN, HISS and r²SCAN"}, "range_of_λ_among_the_hybrids_as_percent_of_its_mean": 9}, "atoms_in_HSE06": {"orbital_that_takes_the_carrier": "By Löwdin's projections at x = 0.5 and one k-point, which can make like atoms differ, it has 77% on S1 (mostly p), and 1% on the half of the atoms that is furthest from the defect.", "bonds_and_near_distances_that_change_most_Å_from_+1_to_0": ["Ge2–S1 2.280 → 2.161", "Ge1–S1 2.259 → 2.149", "Ge2–O4 1.721 → 1.749", "O5–Ge1 1.716 → 1.743", "Ge3–O1 1.758 → 1.736", "Ge2–O6 1.714 → 1.734"], "columns": "atom | place at x = 0, in Å from the defect's middle | move to x = 1, in Å | moments at x = 0 and 1, in μB | Bader charges likewise", "nearest_atoms": ["S1 | 0.00 0.00 0.00 | -0.01 -0.04 -0.02 | 0.77 0.00 | -0.34 -0.81", "Ge1 | 1.72 1.34 -0.59 | -0.09 -0.10 0.05 | 0.03 0.00 | 2.40 2.35", "Ge2 | 0.62 -1.51 1.60 | -0.01 0.09 -0.07 | 0.02 0.00 | 2.40 2.35", "O1 | -0.22 -0.68 -2.85 | -0.04 0.05 -0.11 | 0.04 0.00 | -1.29 -1.30", "O2 | -2.42 1.54 0.82 | -0.12 0.04 0.06 | 0.03 0.00 | -1.30 -1.30", "O3 | -0.22 -0.77 2.91 | 0.05 -0.10 0.08 | 0.03 0.00 | -1.27 -1.29", "O4 | 0.05 -2.96 0.87 | -0.05 0.01 0.07 | 0.01 0.00 | -1.28 -1.29", "O5 | 2.59 0.73 -1.94 | 0.01 0.04 0.03 | 0.01 0.00 | -1.28 -1.29", "O6 | 2.30 -1.56 1.95 | -0.01 0.00 -0.03 | 0.00 0.00 | -1.28 -1.29", "Ge3 | 0.65 -1.27 -4.26 | 0.00 0.00 -0.04 | 0.00 0.00 | 2.60 2.60"]}, "curves_in_HSE06": {"columns": "x | Q in u½Å | the cell's energy in eV above its own minimum, of S_O(+1) | of S_O(0). Brackets mark a point that the curve leaves out, as one charge's electrons are changing their state there or before it, and a dash one that wasn't obtained.", "points": ["-2.08 | -5.18 | 2.601 | 5.942", "-1.52 | -3.79 | 1.399 | 4.127", "-0.99 | -2.47 | 0.596 | 2.660", "-0.47 | -1.18 | 0.137 | 1.508", "0.00 | 0.00 | 0.000 | 0.720", "0.25 | 0.62 | 0.039 | 0.413", "0.50 | 1.24 | 0.158 | 0.187", "0.75 | 1.86 | 0.358 | 0.048", "1.00 | 2.49 | 0.640 | 0.000", "1.43 | 3.56 | 1.314 | 0.150", "1.86 | 4.61 | (2.174) | 0.613", "2.28 | 5.66 | (3.097) | 1.413", "2.71 | 6.73 | – | 2.614"]}, "host_crystal": {"primitive_cell_Å": ["4.9873 0.0000 0.0000", "-2.4936 4.3191 0.0000", "0.0000 0.0000 5.6746"], "supercell_matrix": [[0, 1, -2], [2, -1, 0], [-3, -2, 0]], "nearest_image_Å": 12.4, "means_over_directions_in_r²SCAN": {"optical_permittivity": 2.95, "static_permittivity": 5.92, "mean_longitudinal_optical_phonon_meV": 88}, "masses_of_one_band_and_valley_in_HSE06": {"electron": {"density_of_states": 0.41, "harmonic_mean": 0.41}, "hole": {"density_of_states": 10.0, "harmonic_mean": 4.3}}}, "notes_on_the_results": {"notes_with_values_in_HSE06_unless_they_name_another_method": ["The search for starts, in HSE06 or r²SCAN, met a state well under its own lowest S_O(+1), at this charge or another, in which the host had rearranged further or another defect had formed. That state wasn't taken as a start."]}, "run_times": ["HSE06 relaxation and search for lower electronic states in our DFT code, 3 runs (126 atoms): 20 to 24 s each on one H100.", "HSE06 in our DFT code: both charges' relaxations, the points of both curves, and the searches for lower electronic states (126 atoms): 136 s on one H100.", "HSE06 relaxation of the perfect supercell, and band edges in the primitive cell, in our DFT code (126 atoms): 12 s on one H100.", "HSE06 electron–phonon couplings with the band edges in our DFT code (126 atoms): 124 s on one H100.", "DD-r²SCAN in our DFT code: both charges' relaxations, the points of both curves, and the searches for lower electronic states (126 atoms): 218 s on one H100.", "DD-r²SCAN relaxation of the perfect supercell, and band edges in the primitive cell, in our DFT code (126 atoms): 15 s on one H100.", "HISS in our DFT code: both charges' relaxations, the points of both curves, and the searches for lower electronic states (126 atoms): 189 s on one H100.", "HISS relaxation of the perfect supercell, and band edges in the primitive cell, in our DFT code (126 atoms): 29 s on one H100.", "r²SCAN in our DFT code: both charges' relaxations, the points of both curves, and the searches for lower electronic states (126 atoms): 576 s on 32 vCPUs (Intel Xeon 6975P-C).", "r²SCAN relaxation of the perfect supercell, and band edges in the primitive cell, in our DFT code (126 atoms): 13 s on 32 vCPUs (AMD EPYC)."]}